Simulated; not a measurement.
{"formula": "C21H15BrO", "space_group": "Cc", "property": "refractive index and optical absorption", "method": {"name": "r²SCAN+rVV10 by independent particles, moved to HSE06's gap, without excitons, local fields, phonons or spin–orbit coupling", "program": "dft", "known_error": "In our tests on three crystals of molecules or rare-gas atoms the refractive index was 6 to 9% too high, partly because their relaxed cells are denser than the measured ones."}, "notes": ["Local fields, which are strong in a molecule or a molecular ion, would lower the index most along its bonds, and can halve the birefringence, though they hardly changed a carbonate's.", "The onsets rest on HSE06's gap, which is too narrow in such crystals, and leave out excitons, which lower a real edge and so take back much of that error, or reverse it. In our two tests, that gap lay 0.3 and 0.4 eV above the measured edge of absorption.", "Coordinates of k are in the reciprocal axes of the conventional cell.", "The remaining notes are on the crystal's structure and ground state.", "In a crystal of molecules, the gap in r²SCAN+rVV10 was typically 35 to 45% narrower than by G₀W₀ in our tests."], "structure": {"cell": {"a": 36.859, "b": 6.976, "c": 5.92, "beta": 92.23}, "sites": [["C", "4a", 0, 0.1622, 0], ["C", "4a", 0.014, 0.3363, 0.5915], ["C", "4a", 0.0351, 0.1666, 0.9233], ["C", "4a", 0.043, 0.2515, 0.716], ["C", "4a", 0.0802, 0.2521, 0.6312], ["C", "4a", 0.0872, 0.3245, 0.4163], ["C", "4a", 0.11, 0.1805, 0.7608], ["C", "4a", 0.122, 0.3277, 0.3369], ["C", "4a", 0.1448, 0.1846, 0.6823], ["C", "4a", 0.1517, 0.2585, 0.4675], ["C", "4a", 0.1872, 0.2594, 0.3714], ["C", "4a", 0.2192, 0.2161, 0.4762], ["C", "4a", 0.2525, 0.2143, 0.347], ["C", "4a", 0.288, 0.2291, 0.4743], ["C", "4a", 0.2907, 0.3067, 0.6916], ["C", "4a", 0.3195, 0.1733, 0.3682], ["C", "4a", 0.3244, 0.331, 0.8009], ["C", "4a", 0.3534, 0.1936, 0.4764], ["C", "4a", 0.3552, 0.2732, 0.6921], ["C", "4a", 0.4716, 0.2565, 0.3716], ["C", "4a", 0.479, 0.1674, 0.1686], ["H", "4a", 0.0185, 0.4078, 0.4328], ["H", "4a", 0.0565, 0.1003, 0.0265], ["H", "4a", 0.0653, 0.3791, 0.3077], ["H", "4a", 0.1062, 0.12, 0.9265], ["H", "4a", 0.1265, 0.3853, 0.1701], ["H", "4a", 0.1669, 0.1269, 0.7878], ["H", "4a", 0.1878, 0.2987, 0.1934], ["H", "4a", 0.2213, 0.1817, 0.6548], ["H", "4a", 0.2668, 0.3505, 0.7785], ["H", "4a", 0.3171, 0.1126, 0.1998], ["H", "4a", 0.3265, 0.393, 0.9683], ["H", "4a", 0.3777, 0.1483, 0.3949], ["H", "4a", 0.4442, 0.2614, 0.431], ["H", "4a", 0.4575, 0.0978, 0.0693], ["H", "4a", 0.4949, 0.406, 0.6601], ["O", "4a", 0.2516, 0.2033, 0.1394], ["Br", "4a", 0.401, 0.3013, 0.8467]], "relaxed_in": "r²SCAN+rVV10", "starting_structure": "a measured one from the Crystallography Open Database"}, "values": {"refractive_index_at_long_wavelengths": 1.94, "electronic_permittivity": 3.87, "refractive_index_at_589_nm": 2.1, "refractive_index_at_589_nm_by_polarisation": {"along b": 1.64, "nearly perpendicular to the ab plane": 1.98, "at 8° from a": 2.68}, "birefringence_at_long_wavelengths": 0.709, "birefringence_at_589_nm": 1.037, "abbe_number": 5.4, "onset_of_direct_absorption_at_1_per_μm_eV": 2.92, "onset_above_band_gap_eV": 0.02, "onset_of_direct_absorption_at_10_per_μm_eV": 2.94, "direct_absorption_at_589_nm_per_μm": 0, "efficiency_of_an_ideal_solar_cell_0.5_μm_thick_by_direct_absorption_percent": 5.6}, "ground_state": {"method": "r²SCAN+rVV10", "program": "dft", "energy_above_hull_meV_per_atom": 193, "magnetic_order": "none"}, "notes_on_the_results": {"notes": ["Every transition is moved up by 0.61 eV, which makes the least direct gap 2.92 eV, as in HSE06. The band gap in HSE06 is 2.90 eV, and without phonons nothing is absorbed between the two.", "The transition across r²SCAN+rVV10's least direct gap, at the zone-boundary point k = (1, 0, 0), is allowed: its Kane energy 2|p|²/m is 1.63 eV, as a mean over polarisations. That is summed over the 2 transitions within about 0.03 eV of the lowest.", "Some polarisation reaches 1 per μm at 2.92 eV, and each has done so by 3.30 eV. But they don't all reach it at once until 3.66 eV.", "Up to 10 eV, the mean ε₂, smoothed by 0.1 eV, has 5 peaks, of which the lowest in energy and the most prominent are 6.9 at 3.1 eV, 2.0 at 4.2 eV, 4.5 at 5.6 eV and 1.7 at 7.2 eV.", "The mean indices, the absorption, its onsets and the efficiency are from n and k averaged over the three principal polarisations, whose permittivities are the eigenvalues of the complex tensor. The electronic permittivity is the mean of those eigenvalues in the static limit, and so needn't be the mean index squared.", "Sunlight (AM1.5G) offers 2.5 mA/cm² above the band gap of 2.90 eV, of which a film 500 nm thick on a mirror, with no reflection at its front, absorbs 2.3. With only the radiative loss of a perfect absorber with that gap, a film's efficiency would be 5.6%.", "The remaining notes are on the crystal's structure and ground state.", "Its volume ends 9% smaller than in the measured structure from which it began. The calculation leaves out thermal and zero-point expansion."]}, "run_times": {"this_property": ["HSE06 single point with band energies (76 atoms, 12 k-points, bands at 5 k-points): 29 s on 32 vCPUs (AMD EPYC).", "r²SCAN+rVV10 single point with independent-particle optics (76 atoms, 25 k-points, 296 bands, k·p interpolation between the k-points): 42 s on 16 vCPUs (AMD EPYC).", "r²SCAN+rVV10 single point with independent-particle optics (76 atoms, 25 k-points, 1 k-point for the optics, 98 empty bands): 45 s on 16 vCPUs (AMD EPYC).", "Together these used 39 vCPU-minutes."]}}